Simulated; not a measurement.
{"formula": "Pt5Ag3", "space_group": "C2/m", "property": "relaxed structure and formation energy", "method": {"name": "r²SCAN", "program": "dft", "known_error": "On alloys and other crystals with few anions or none in our tests, it missed measured formation enthalpies by 0.05 eV per atom and volumes by 1.5% on average. Its competing phases and elements may have used any of our builds. Put on one zero, their energies agreed within 0.13 meV per atom in nine of ten, but about one magnetic run in fifty ended in another state."}, "notes": ["A learned potential took the relaxation's first steps, and DFT finished it. No distortion of lower symmetry was looked for, except any that an order of spins or orbitals brings, so the crystal may be unstable against one.", "The values with spin–orbit coupling rest on a further run, with no atom moved. All the others leave it out.", "The hull is built from a list of measured and predicted phases of these elements, in the same method. Most of those were relaxed by a learned potential and then loosely by DFT, which in a few left the potential's cell as it was.", "In our tests the cohesive energies of 22 transition metals missed by 0.4 eV per atom on average, and a compound carries its elements' errors in proportion.", "The states at the Fermi level are averaged over about 0.1 eV.", "A label such as Pt1 counts that element's sites, in the structure's order.", "The formation energy is relative to fcc Pt and fcc Ag."], "structure": {"cell": {"a": 12.23, "b": 2.779, "c": 9.41, "beta": 127.3}, "sites": [["Pt", "2a", 0, 0, 0], ["Pt", "4i", 0.2497, 0, 0.7614], ["Pt", "4i", 0.3787, 0, 0.1264], ["Ag", "2d", 0, 0.5, 0.5], ["Ag", "4i", 0.1287, 0, 0.3754]], "relaxed_in": "r²SCAN", "before_relaxation": {"source": "a calculated one from the Alexandria database", "space_group": "C2/m", "cell": {"a": 12.39, "b": 2.796, "c": 9.479, "beta": 127.32}, "sites": [["Pt", "2a", 0, 0, 0], ["Pt", "4i", 0.2497, 0, 0.7618], ["Pt", "4i", 0.378, 0, 0.1256], ["Ag", "2d", 0, 0.5, 0.5], ["Ag", "4i", 0.1284, 0, 0.3748]]}}, "values": {"formation_energy_eV_per_atom": -0.008, "energy_above_hull_meV_per_atom": 54, "cohesive_energy_eV_per_atom": 4.63, "band_gap_eV": 0.0, "states_at_fermi_level_per_eV_per_atom": 0.86, "unenhanced_sommerfeld_coefficient_mJ_per_K2_per_mol_of_atoms": 2.02, "density_g_per_cm3": 16.96, "volume_Å3_per_atom": 15.9, "magnetic_order": "none", "formation_energy_with_spin_orbit_eV_per_atom": -0.002, "band_gap_with_spin_orbit_eV": 0.0, "states_at_fermi_level_with_spin_orbit_per_eV_per_atom": 0.8, "dimensions_of_bonding": 3, "is_polar": false, "nearest_neighbours_Å": {"Pt–Pt": 2.74, "Ag–Ag": 2.78}, "neighbours": {"Pt1": "10 Pt (4 at 2.77, 2 at 2.78 and 4 at 2.83 Å) and 2 Ag at 2.87 Å [cuboctahedron]", "Pt2": "7 Pt (2 at 2.74, 3 at 2.78 and 2 at 2.83 Å) and 5 Ag (2 at 2.85, 2 at 2.86 and 1 at 2.98 Å) [cuboctahedron]", "Pt3": "9 Pt at 2.74 to 2.90 Å and 3 Ag (2 at 2.84 and 1 at 2.87 Å) [cuboctahedron]", "Ag1": "6 Ag (2 at 2.78 and 4 at 2.83 Å) and 6 Pt (4 at 2.86 and 2 at 2.87 Å) [cuboctahedron]", "Ag2": "6 Ag (2 at 2.78, 2 at 2.79 and 2 at 2.83 Å) and 6 Pt at 2.84 to 2.98 Å [cuboctahedron]"}, "lowest_mixture_of_other_formulas": [{"formula": "PtAg", "space_group": "R-3m", "share_of_atoms": 0.75, "formation_energy_eV_per_atom": -0.082, "structure_is_from": "the Materials Project"}, {"formula": "Pt", "share_of_atoms": 0.25}], "energy_above_that_mixture_meV_per_atom": 54}, "notes_on_the_results": {"notes": ["Another structure of this formula, one from Alexandria in space group Amm2, lies 28 meV per atom below the crystal. That structure has a formation energy of −0.035 eV per atom and 15.9 Å³ per atom, and is listed with 8 atoms in its primitive cell. On its own mesh of k-points, that structure's gap is zero in r²SCAN.", "No lower state came from starting with parallel or opposed spins."]}, "run_times": {"relaxation_and_ground_state": ["The learned potential PET-MAD, first guess at the structure, which DFT may not use (8 atoms): 19 s on 4 vCPUs (AMD EPYC).", "r²SCAN single point, 4 runs (8 atoms): from 7 s (320 k-points, light settings) to 11 s (81 k-points, spin-polarised) on 4 vCPUs (AMD EPYC), summing to 34 s.", "r²SCAN single point, 10 runs: from 7 s (8 atoms, 735 k-points) to 44 s (16 atoms, 160 k-points, spin-polarised, light settings) on 16 vCPUs (Intel Xeon), summing to 2.9 min.", "r²SCAN relaxation (8 atoms, 300 k-points, 6 steps): 7 s on 16 vCPUs (AMD EPYC).", "r²SCAN single point with band energies (8 atoms, 400 k-points, bands at 482 k-points): 48 s on 16 vCPUs (Intel Xeon).", "r²SCAN single point with density of states (8 atoms, 144 k-points, 1,152-point k-mesh for the density of states): 15 s on 16 vCPUs (Intel Xeon).", "r²SCAN+SOC single point with density of states (8 atoms, 144 k-points, 1,152-point k-mesh for the density of states): 52 s on 16 vCPUs (Intel Xeon).", "Together these used 82 vCPU-minutes."]}}